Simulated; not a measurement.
{"formula": "Sc6Si2BiSe3", "space_group": "C2/m", "property": "relaxed structure and formation energy", "method": {"name": "r²SCAN", "program": "dft", "known_error": "On compounds other than oxides and halides in our tests, it missed measured formation enthalpies by 0.06 eV per atom and volumes by 1.6% on average. Its competing phases and elements may have used any of our builds. Put on one zero, their energies agreed within 0.13 meV per atom in nine of ten, but about one magnetic run in fifty ended in another state."}, "notes": ["A learned potential took the relaxation's first steps, and DFT finished it. No distortion of lower symmetry was looked for, except any that an order of spins or orbitals brings, so the crystal may be unstable against one.", "The values with spin–orbit coupling rest on a further run, with no atom moved. All the others leave it out.", "The hull is built from a list of measured and predicted phases of these elements, in the same method. Most of those were relaxed by a learned potential and then loosely by DFT, which in a few left the potential's cell as it was.", "In our tests the cohesive energies of 22 transition metals missed by 0.4 eV per atom on average, and a compound carries its elements' errors in proportion.", "Without spin–orbit coupling, which lowers free atoms of Tl, Pb, Bi and Po, the cohesive energy is too high.", "The states at the Fermi level are averaged over about 0.1 eV.", "A label such as Sc1 counts that element's sites, in the structure's order.", "Our list of phases has no other structure of this formula, so none was compared."], "structure": {"cell": {"a": 17.214, "b": 3.925, "c": 7.947, "beta": 103.54}, "sites": [["Sc", "4i", 0.1718, 0, 0.5763], ["Sc", "4i", 0.1738, 0, 0.1057], ["Sc", "4i", 0.492, 0, 0.732], ["Si", "4i", 0.3322, 0, 0.6632], ["Bi", "2a", 0, 0, 0], ["Se", "2c", 0, 0, 0.5], ["Se", "4i", 0.3359, 0, 0.166]], "relaxed_in": "r²SCAN", "before_relaxation": {"source": "a calculated one from the Alexandria database", "space_group": "C2/m", "cell": {"a": 17.207, "b": 3.921, "c": 7.966, "beta": 103.46}, "sites": [["Sc", "4i", 0.1713, 0, 0.577], ["Sc", "4i", 0.1746, 0, 0.1067], ["Sc", "4i", 0.4918, 0, 0.7301], ["Si", "4i", 0.3318, 0, 0.6623], ["Bi", "2a", 0, 0, 0], ["Se", "2c", 0, 0, 0.5], ["Se", "4i", 0.3365, 0, 0.1656]]}}, "values": {"formation_energy_eV_per_atom": -1.316, "energy_above_hull_meV_per_atom": 57, "cohesive_energy_eV_per_atom": 4.93, "band_gap_eV": 0.0, "states_at_fermi_level_per_eV_per_atom": 0.24, "unenhanced_sommerfeld_coefficient_mJ_per_K2_per_mol_of_atoms": 0.56, "density_g_per_cm3": 4.91, "volume_Å3_per_atom": 21.75, "magnetic_order": "none", "formation_energy_with_spin_orbit_eV_per_atom": -1.313, "band_gap_with_spin_orbit_eV": 0.0, "states_at_fermi_level_with_spin_orbit_per_eV_per_atom": 0.25, "dimensions_of_bonding": 3, "is_polar": false, "nearest_neighbours_Å": {"Sc–Si": 2.68, "Sc–Se": 2.72, "Sc–Bi": 2.88}, "neighbours": {"Sc1": "3 Si (1 at 2.69 and 2 at 2.72 Å) and 3 Se (2 at 2.86 and 1 at 2.88 Å)", "Sc2": "2 Si at 2.71 Å, 3 Se (1 at 2.72 and 2 at 2.89 Å) and 1 Bi at 2.91 Å", "Sc3": "1 Si at 2.68 Å, 3 Se (2 at 2.72 and 1 at 2.88 Å) and 2 Bi at 2.88 Å", "Si": "6 Sc at 2.68 to 2.72 Å [octahedron, angles 87 to 94°]", "Bi": "6 Sc (4 at 2.88 and 2 at 2.91 Å) [octahedron, angles 85 to 95°]", "Se1": "6 Sc (4 at 2.72 and 2 at 2.88 Å) [SeSc₆ octahedron, angles 86 to 94°]", "Se2": "6 Sc at 2.72 to 2.89 Å [SeSc₆ octahedron, angles 85 to 95°]"}, "shortest_distances_of_other_pairs_Å": {"Sc–Sc": 3.75, "Si–Si": 3.89, "Bi–Bi": 3.93, "Si–Bi": 3.97}, "lowest_mixture_of_other_formulas": [{"formula": "Sc3SiSe2", "space_group": "C2/c", "share_of_atoms": 0.75, "formation_energy_eV_per_atom": -1.545, "structure_is_from": "Alexandria"}, {"formula": "ScBi", "space_group": "P6_3/mmc", "share_of_atoms": 0.167, "formation_energy_eV_per_atom": -0.85, "structure_is_from": "our own calculations"}, {"formula": "ScSi", "space_group": "Cmcm", "share_of_atoms": 0.083, "formation_energy_eV_per_atom": -0.87, "structure_is_from": "the Materials Project"}], "energy_above_that_mixture_meV_per_atom": 57}, "notes_on_the_results": {"notes": ["Through its 3 Se, each Sc shares edges with 3 Sc, and corners with 9 Sc (Sc–Se–Sc 85 to 180°). That count leaves out Si and Bi.", "The formation energy is relative to hcp Sc (ferromagnetic in r²SCAN, unlike the real metal; the moments lower that metal by about 40 meV per Sc atom), diamond Si, rhombohedral Bi and trigonal Se.", "No lower state came from starting with parallel spins."]}, "run_times": {"relaxation_and_ground_state": ["The learned potential PET-MAD, first guess at the structure, which DFT may not use (12 atoms): 12 s on 4 vCPUs (AMD EPYC).", "r²SCAN single point, 2 runs (12 atoms): 16 s (135 k-points, light settings) and 18 s (36 k-points, spin-polarised) on 4 vCPUs (AMD EPYC).", "r²SCAN single point, 3 runs (12 atoms): from 10 s (135 k-points, spin-polarised, light settings) to 12 s (405 k-points) on 16 vCPUs (AMD EPYC), summing to 32 s.", "r²SCAN relaxation (12 atoms, 160 k-points, 5 steps): 11 s on 16 vCPUs (AMD EPYC).", "r²SCAN single point with band energies (12 atoms, 200 k-points, bands at 282 k-points): 22 s on 16 vCPUs (AMD EPYC).", "r²SCAN single point with density of states (12 atoms, 80 k-points, 640-point k-mesh for the density of states): 25 s on 16 vCPUs (AMD EPYC).", "r²SCAN+SOC single point with density of states (12 atoms, 80 k-points, 640-point k-mesh for the density of states): 42 s on 16 vCPUs (AMD EPYC).", "Together these used 38 vCPU-minutes."]}}